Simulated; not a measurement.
{"fragment": "CH2CCH2", "formula": "C3H4", "face": "Ir(111)", "about": "Part of a network of reactions for the thermal atomic layer deposition of Ir on itself. The slab was cut from the crystal at rev-vdW-DF2's lattice (a = 3.859 Å), and is 11.1 Å thick, with its lowest 67% of atoms held. In rev-vdW-DF2's tests of this slab with Cl, CO and an adatom, a finer k-mesh than the energies' moved an energy of adsorption by up to 0.02 eV (1.0%), a wider cell (where the site was the same) by 0.05 eV (2.3%), and more held layers by 0.06 eV (2.9%), where the percentages are of those energies' mean size.", "method": "Plane-wave PAW DFT. rev-vdW-DF2 made the structures and vibrations, from starts that learned potentials proposed, and r²SCAN+rVV10, optB88-vdW and RPBE are single points on those structures. optB88-vdW is close kin to rev-vdW-DF2, so their agreement shows little, and RPBE has no dispersion, so it binds large fragments too weakly. A star marks what is adsorbed. Each fragment is alone in its cell on a clean face, where a film that grows is crowded and rough. Energies are electronic, with no zero-point energy unless they say so. The slab is Ir96, with its lowest 64 atoms held, in a cell of 1.03 nm² by 27.5 Å, with a dipole correction. Its k-mesh is 2×2 shifted for structures and 3×3 shifted for energies, which are extrapolated from a Gaussian smearing of 0.2 eV. Each energy had a search for lower electronic states. rev-vdW-DF2's also tested for a magnet, and the other methods have spin only where it found one. Free molecules and solids were relaxed in rev-vdW-DF2 too, in cells and meshes of their own, and each method has one cutoff for them and the slab. Atoms count as bonded within 1.22 times the sum of their covalent radii plus 0.1 Å, and hollows of different stacking aren't told apart. Wavenumbers are with the slab held still, so by the reduced mass the stretch of a bond to one of its atoms is too low, by up to about half where that atom is much the lighter.", "search": "The learned potential PET-MAD relaxed 112 starts, which were made by docking it at random sites. It then tried 64 changes to the lowest. Another learned potential relaxed 144 more starts. DFT relaxed 2 of the proposed structures.", "known_errors": ["Against 9 binding energies of H, O and small molecules on Ru, Rh and Ir, derived from measurements, the mean absolute error was 0.33 eV (29% of the mean size) in rev-vdW-DF2, 0.49 (43%) in r²SCAN+rVV10, 0.33 (29%) in optB88-vdW and 0.29 (25%) in RPBE. In rev-vdW-DF2, all of them were too strong. RPBE's error is mostly that of NH₃ and two alkanes, which it binds too weakly or not at all. In rev-vdW-DF2, 7 differences between them of over 0.2 eV (0.61 on average) were 25% off, and 100% had the right sign. So rev-vdW-DF2 missed our pass mark (0.2 eV and 25%, with differences under 50% off and 85% right in sign). Trends between faces are barely tested. No measured case had a halogen, a precursor or a large ligand, or was on Mo or a compound.", "A random 75 early fragments were searched again, about three times as hard and from another seed. In rev-vdW-DF2 that found a state over 0.1 eV lower (3% of a mean formation energy) in 6 of them, by at most 0.8 eV. The larger ones among them had had about 50 to 65 starts on PET-MAD, where later ones have 112."], "first_starts_that_became_something_else_on_PET-MAD": {"CH2CH2C*": 1}, "adsorption_energy_eV": {"reaction": "CH2CCH2(g) → CH2CCH2*", "rev-vdW-DF2": -2.66, "r²SCAN+rVV10": -3.03, "optB88-vdW": -2.51, "RPBE": -1.57, "range": "1.46 eV, 60% of their mean size (0.52 eV without RPBE)", "signs": "agree"}, "formation_energy_eV": {"reaction": "3 CH4(g) → CH2CCH2* + 4 H2(g)", "rev-vdW-DF2": 2.05, "r²SCAN+rVV10": 2.17, "optB88-vdW": 2.13, "RPBE": 3.27, "range": "1.22 eV, 51% of their mean size (0.12 eV without RPBE)", "signs": "agree"}, "desorption": {"about": "Whole, by detailed balance with an ideal gas, assuming that every collision sticks with no barrier, on 15 sites a nm². It may react sooner. The adsorbate's atoms vibrate harmonically on a rigid slab, with imaginary modes and those under 50 cm⁻¹ raised to that, which understates the entropy of what is loosely bound.", "°C": [200, 300, 400], "rev-vdW-DF2_zero_point_change_on_adsorbing_eV": 0.09, "free_energy_of_adsorption_at_10_Pa_eV": {"rev-vdW-DF2": [-1.29, -1.01, -0.74], "r²SCAN+rVV10": [-1.66, -1.38, -1.11], "optB88-vdW": [-1.14, -0.87, -0.6], "RPBE": [-0.2, 0.07, 0.35]}, "log10_rate_constant_per_s": {"rev-vdW-DF2": [-9.6, -4.8, -1.5], "r²SCAN+rVV10": [-13.5, -8.1, -4.3], "optB88-vdW": [-8.1, -3.6, -0.4], "RPBE": [2.0, 4.7, 6.6], "range": [15.5, 12.8, 10.9], "range_without_RPBE": [5.4, 4.5, 3.9]}}, "in_rev-vdW-DF2": {"bonded": "C to 1 Ir (×2); C to 2 Ir", "bonds_to_the_slab_Å": {"C1–Ir(s)": [2.13], "C4–Ir(s)": [2.04, 2.35], "C5–Ir(s)": [2.17]}, "own_bonds_Å": {"C1–H2": 1.1, "C1–H3": 1.1, "C1–C4": 1.46, "C4–C5": 1.44, "C5–H6": 1.1, "C5–H7": 1.1}, "bader_charge_e": -0.21, "bader_charges_e": {"C1": -0.1, "H2": 0.05, "H3": 0.03, "C4": -0.18, "C5": -0.1, "H6": 0.04, "H7": 0.05}, "work_function_eV": {"clean": 5.75, "with_it": 5.14}, "d_band_centre_of_the_bonded_atoms_when_clean_eV": -2.13, "largest_move_of_a_slab_atom_Å": 0.14, "wavenumbers_cm-1": "88 212 238 377 413 473 563 719 737 910 929 962 991 1114 1241 1397 1415 2957 2960 3031 3036", "poses_and_their_eV_above_it_on_the_structures_mesh": [["C to 1 Ir (×2); C to 2 Ir", 0.0], ["C to 1 Ir (×2); C to 2 Ir", 0.28]], "structure_Å": "C1 0.00 0.00 2.11; H2 -0.97 0.36 2.47; H3 0.83 0.34 2.75; C4 0.04 -1.41 1.73; C5 1.11 -2.26 2.18; H6 1.83 -1.84 2.90; H7 0.90 -3.32 2.35; Ir(s) 0.25 0.53 0.07; Ir(s) -1.13 -1.92 0.13; Ir(s) 1.66 -1.93 0.11"}, "run_times": ["a search for a fragment's poses with the learned potential PET-MAD (103 atoms): 678 s on 16 vCPUs (AMD EPYC).", "relaxations with a learned potential, and not DFT (103 atoms): 13 s on one shared H100.", "rev-vdW-DF2 relaxation of a slab, 3 runs (96 to 103 atoms): 58 to 197 s each on 16 vCPUs (AMD EPYC).", "rev-vdW-DF2 single point on a slab, with a search for lower electronic states, 3 runs (96 to 103 atoms): 30 to 657 s each on 16 vCPUs (AMD EPYC).", "r²SCAN+rVV10 single point on a slab, with a search for lower electronic states, 2 runs (96 to 103 atoms): 206 to 383 s each on 16 vCPUs (AMD EPYC).", "optB88-vdW single point on a slab, with a search for lower electronic states, 2 runs (96 to 103 atoms): 52 to 108 s each on 16 vCPUs (AMD EPYC).", "RPBE single point on a slab, with a search for lower electronic states, 2 runs (96 to 103 atoms): 39 to 82 s each on 16 vCPUs (AMD EPYC).", "rev-vdW-DF2 force constants of an adsorbate by finite differences in the DFT code, 2 runs (103 atoms): 613 to 1,053 s each on 16 vCPUs (AMD EPYC)."]}